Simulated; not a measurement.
{"formula": "Ca6Ge2NF", "space_group": "Fm-3m", "property": "orbital make-up of the electronic states", "method": {"name": "r²SCAN, with Löwdin's projections of the states", "program": "our DFT code", "known_error": "In our tests on 61 crystals, our DFT code and VASP agreed within 0.05 eV on a centre and 1 point on a share nine times in ten, but another choice of orbitals often changes a share by 10 to 60% of itself, and typically moves a centre by 0.1 eV, or by 0.3 for an early metal's d and 0.7 for a metal's p."}, "notes": ["Our DFT code projects the states on free atoms' orbitals, made orthogonal by Löwdin's method, and our own script averages over energy, so counts and shares are approximate.", "A shell's centre is the mean energy of the middle 80% of its filled states, over all its element's atoms, and its marks are the means around their 10% and 90% points. Its count includes its share of the bonds, so a formally empty shell has one too.", "What a shell has below the lowest energy that is counted, as in the 2s bands of N, O and F, is left out, so its count can be short.", "Energies are from the valence-band top, and states are counted down to −12 eV, or −17 for Ge 4s. A shell may have gaps between its marks, so its centre is a mean and needn't be a level. Weight in a distant band can pull a mark far out, and the centre too.", "The shares of the highest filled and the lowest empty state are means over any states that are degenerate with them. Those within 0.3 eV can differ, since a flatter band nearby can outweigh that state.", "The rest of the states lies in shells that aren't named, such as most elements' outer s, or in no orbital, as between the atoms. Most metals' empty p shells aren't projected on, so their neighbours' counts and shares take in part of that weight.", "The empty d shell of Ca is projected on for the shares, and not for the counts.", "The d shell of Ca is wide enough to take in part of the neighbours' states, so its weight in the filled states can be too high."], "caution": "The crystal's structure or ground state is in some doubt; see the notes after the results.", "values": {"filled_shells": {"Ge 4s": {"electrons_per_atom": 1.7, "centre_eV": -7.62, "lower_mark_eV": -7.9, "upper_mark_eV": -6.8}, "Ge 4p": {"electrons_per_atom": 4.4, "centre_eV": -1.41, "lower_mark_eV": -2.5, "upper_mark_eV": -0.7}, "N 2p": {"electrons_per_atom": 4.9, "centre_eV": -3.01, "lower_mark_eV": -3.2, "upper_mark_eV": -2.0}, "F 2p": {"electrons_per_atom": 5.8, "centre_eV": -8.93, "lower_mark_eV": -9.0, "upper_mark_eV": -8.9}}, "shares_within_0.3_eV_of_the_valence_band_top_percent": {"Ge 4p": 74, "Ca 3d": 19, "F 2p": 1, "the rest": 6}, "shares_within_0.3_eV_of_the_conduction_band_bottom_percent": {"Ca 3d": 81, "Ge 4p": 7, "the rest": 11}, "shares_of_the_highest_filled_state_percent": {"Ge 4p": 89, "Ca 3d": 4, "F 2p": 1, "the rest": 6}, "shares_of_the_lowest_empty_state_percent": {"Ca 3d": 87, "the rest": 13}}, "structure": {"cell": {"a": 9.545}, "sites": [["Ca", "24e", 0.2424, 0, 0], ["Ge", "8c", 0.25, 0.25, 0.25], ["N", "4a", 0, 0, 0], ["F", "4b", 0.5, 0.5, 0.5]], "relaxed_in": "r²SCAN", "starting_structure": "a calculated one from the Alexandria database"}, "ground_state": {"method": "r²SCAN", "program": "our DFT code", "energy_above_hull_meV_per_atom": 0, "magnetic_order": "none"}, "notes_on_the_results": {"notes": ["The remaining notes are on the crystal's structure and ground state.", "In r²SCAN, a gap as narrow as this crystal's is often half the real one, or less."]}, "run_times": {"this_property": ["Our DFT code, r²SCAN single point with density of states, 2 runs (10 atoms, 6×6×6 k-mesh, 10×10×10 k-mesh for the density of states): 8 to 10 s each on 16 vCPUs (AMD EPYC).", "Of these, the runs added for the analysis of the shells (methods run: r²SCAN) used 2.7 vCPU-minutes.", "Of these, the runs added for the analysis of the band edges (methods run: r²SCAN) used 2.1 vCPU-minutes.", "A calculation may also rest on runs that weren't added for it."]}}